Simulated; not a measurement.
{"formula": "LaCo6Ge4", "space_group": "P-6m2", "property": "a calculation that gave no result", "of": {"calculation": "magnetocrystalline anisotropy", "settings": {"functional": "r2SCAN", "self-consistent": false}}, "method": {"name": "magnetocrystalline anisotropy, for the crystal as relaxed in r²SCAN", "program": "dft"}, "notes": ["The remaining notes are on the crystal's structure and ground state.", "r²SCAN puts the magnetic metals Cr, Fe and Co too low in energy beside many of their compounds, so one that has been made can seem unstable, most of all where that element is among its competing phases.", "r²SCAN can give a metal moments that are too large, or that the real one lacks, and can choose the wrong order."], "caution": "The crystal's structure or ground state is in some doubt; see the notes after the results.", "structure": {"cell": {"a": 6.806, "c": 3.825}, "sites": [["La", "1a", 0, 0, 0], ["Co", "3j", 0.5377, 0.4623, 0], ["Co", "3k", 0.2105, 0.7895, 0.5], ["Ge", "1c", "1/3", "2/3", 0], ["Ge", "3k", 0.8026, 0.1974, 0.5]], "relaxed_in": "r²SCAN", "starting_structure": "a guess, made by putting other elements into another crystal's structure, and relaxing or resizing it with learned potentials"}, "ground_state": {"method": "r²SCAN", "program": "dft", "energy_above_hull_meV_per_atom": 81, "magnetic_order": "antiferromagnetic"}, "notes_on_the_results": {"notes": ["The anisotropy is not settled, since the spins' response to spin–orbit coupling comes out unstable. An unstable response may be the method's fault, or the calculated collinear order may be no minimum.", "The remaining notes are on the crystal's structure and ground state.", "A non-collinear magnetic order, of which none was calculated, is likely to be lower.", "In its magnetic order, a distortion strains the crystal by up to 0.3% and shifts atoms by up to 0.02 Å, which is averaged out in the structure that is given."]}, "run_times": {"this_calculation": ["r²SCAN single point with force-theorem magnetic anisotropy, stopped by an error, 3 runs (22 atoms, 135 k-points, spin-polarised): 3.9 to 7.0 min each on 16 vCPUs (AMD EPYC), summing to 15 min."]}}